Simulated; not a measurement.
{"formula": "Sr6TiO8", "space_group": "Fm-3m", "property": "point defect", "of": {"defect": "F on O's site", "site": ["O", "24e", 0.203, 0, 0]}, "method": {"name": "HSE06 supercell at one k-point, with the atoms held where r²SCAN left them after a search in PBEsol, and corrected for its size", "program": "VASP 6.6.1, with our DFT code for the band gap and the permittivities, and pydefect 0.10.1 for the correction"}, "notes": ["Only the nearest neighbours are listed, so longer bonds may be left out.", "In such a compound of Ti, HSE06's gap may be too wide as well as too narrow, and the levels' depths err with it.", "The remaining notes are on the crystal's structure and ground state.", "In a wide-gap oxide of Ti, V, Nb, Ta, Mo or W, the gap in r²SCAN is typically 0 to 15% below the measured edge of absorption, by our tests."], "caution": "Some of these results are doubtful; see the notes after them.", "values": {"host_band_gap_eV": 4.75, "stable_charges": [1, 0], "further_charges_may_be_stable": true, "transition_levels": [{"charges": "+1/0", "above_valence_band_eV": 4.05, "below_conduction_band_eV": 0.7}]}, "structure": {"cell": {"a": 10.024}, "sites": [["Sr", "24d", 0, 0.25, 0.25], ["Ti", "4a", 0, 0, 0], ["O", "8c", 0.25, 0.25, 0.25], ["O", "24e", 0.203, 0, 0]], "relaxed_in": "r²SCAN", "starting_structure": "a guess, made by putting other elements into a structure that a learned potential had relaxed, and scaling its cell"}, "ground_state": {"method": "r²SCAN", "program": "our DFT code", "energy_above_hull_meV_per_atom": 74, "magnetic_order": "none"}, "notes_on_the_results": {"notes": ["Charges from +1 to −1 were calculated, in a supercell of 60 atoms whose images lie 10.0 Å apart. There, at one mean-value k-point, away from Γ, VASP relaxed ten defect structures with PBEsol, and then, with r²SCAN, the best at each charge that the defect held. A relaxation stops, often at its first step in the second functional, once it is predicted to gain under 4 meV more in the first or 8 meV in the second, and that gain is counted. One that runs out of steps may have up to 50 meV left. The size correction (after Kumagai and Oba) uses a static permittivity of 21. Of two sites it is on the one that is lowest at a charge of +1, by 0.80 eV in PBEsol. Its other charges were started only there, and on another site its levels may differ.", "VASP then ran HSE06 on two of the defect's structures and on the perfect cell, with the atoms held. Those are the states that were stable in r²SCAN or might become so, and the hybrid hasn't tested any other charge. The valence-band top is the perfect cell's highest level, moved by r²SCAN's step from its k-point to the true top, and the gap of 4.7 eV is HSE06's by our DFT code.", "As the Fermi level rises through the gap, the defect's charge goes from +1 to 0. (+1/0) lies 4.05 eV above the valence-band top and 0.70 eV below the conduction-band bottom. No negative state was found to be stable in the gap (but no starting structure put a second electron into the first one's distortion).", "Counting from the valence-band top, the study from r²SCAN's energies, in the same gap, has (+1/0) at 3.70 eV. That study's energy at a charge of 0 isn't plain r²SCAN's, whose self-interaction tends to spread a carrier. The trapped electron's energy is taken from its orbital, as calculated in the same structure without that carrier.", "At a charge of +1, it has 4 Sr at 2.56 Å and 1 Ti at 2.90 Å, where O had 1 Ti at 2.04 Å and 4 Sr at 2.55 Å, and lies 0.6 Å off the site. At a charge of 0, with one unpaired electron and 93% of the atoms' spin on one Ti, it has 4 Sr at 2.56 Å and 1 Ti at 2.85 Å, where O had 1 Ti at 2.04 Å and 4 Sr at 2.55 Å, and lies 0.5 Å off the site.", "With self-interaction taken out, the study in r²SCAN traps an electron 1.04 eV from the conduction-band bottom, at a charge of 0. Methods can differ by half an eV or more on such a carrier, even on one structure.", "At a charge of −1 the extra electrons spread widely from each of the search's usual starting structures that settled in PBEsol, whose conduction band lies too low. So three distorted starting structures were relaxed again at a k-point where that band lies 0.19 eV higher. None gave a settled structure with those electrons localised in the gap. A DX centre isn't ruled out."], "on_the_method": {"known_error": "Twenty donors' levels were 0.13 eV from measured ones on average, but the eight deeper than 0.1 eV were 0.3 off and the worst 1.2."}}, "run_times": {"this_property": ["Our DFT code, r²SCAN single point (15 atoms, 4×4×4 k-mesh): 6 s on 4 vCPUs (AMD EPYC).", "Our DFT code, HSE06 single point with band energies (15 atoms, 3×3×3 k-mesh, bands at 1 k-point): 20 s on 16 vCPUs (AMD EPYC).", "Our DFT code, r²SCAN single point with band energies (15 atoms, 4×4×4 k-mesh, bands at 4 k-points): 7 s on 4 vCPUs (AMD EPYC).", "Our DFT code, r²SCAN DFPT Γ-point phonons, permittivity and Born charges with their ground state (15 atoms, 4×4×4 k-mesh, further k-points of its own for the field's response): 46 s on 16 vCPUs (AMD EPYC).", "pydefect, finite-size charge corrections, 14 runs: 2 to 3 s each on 4 vCPUs (AMD EPYC), summing to 33 s.", "Its runs, timed or not, include those on the perfect crystal, and the semilocal search for the defect's structures."]}}